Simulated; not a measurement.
{"formula": "Y2MnCu3Ga4", "space_group": "P-4m2", "property": "altermagnetism and spin splitting", "method": {"name": "r²SCAN", "program": "dft", "known_error": "Its classing of a given order agreed with a second analysis for all 137 antiferromagnets in our tests, so it is as sure as the calculated order and structure."}, "notes": ["The remaining notes are on the crystal's structure and ground state.", "r²SCAN can give a metal moments that are too large, or that the real one lacks, and can choose the wrong order."], "structure": {"cell": {"a": 4.048, "c": 10.489}, "sites": [["Y", "2g", 0, 0.5, 0.2551], ["Mn", "1a", 0, 0, 0], ["Cu", "1b", 0.5, 0.5, 0], ["Cu", "2g", 0, 0.5, 0.632], ["Ga", "1c", 0.5, 0.5, 0.5], ["Ga", "1d", 0, 0, 0.5], ["Ga", "2g", 0, 0.5, 0.8585]], "relaxed_in": "r²SCAN", "starting_structure": "a calculated one from the Alexandria database"}, "values": {"is_altermagnet": false, "largest_spin_moment_within_a_sphere_μB": 3.69}, "ground_state": {"method": "r²SCAN", "program": "dft", "energy_above_hull_meV_per_atom": 25, "magnetic_order": "antiferromagnetic"}, "notes_on_the_results": {"notes": ["In the calculated order, spins are parallel out to 9.05 Å, and opposed in all of the Mn–Mn pairs at 10.49 Å and in all at 11.24 Å. The real crystal's pattern can be another.", "It isn't an altermagnet, since a translation takes one spin's atoms to the other's, which makes the two spins' bands the same at every k-point. None of the orders that were searched is one."]}}